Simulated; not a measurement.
{"formula": "NaAgPbBr4", "space_group": "Imma", "property": "effective masses", "method": {"name": "r²SCAN+rVV10 without spin–orbit coupling or phonons, as the bare bands' conductivity masses, averaged over each edge's carriers at 300 K", "program": "The DFT code and BoltzTraP2 26.3.1", "known_error": "Without spin–orbit coupling, masses in compounds of Tl, Pb, Bi, Po or At can be far off, and in our tests on two lead chalcogenides were about four times the measured ones or more."}, "notes": ["A carrier's mass is the harmonic mean over directions.", "The distance to the next band is the least at one k-point, among the states within 0.1 eV of the edge.", "Spin–orbit coupling on its heavy atoms can change the masses markedly.", "Coordinates of k are in the reciprocal axes of the conventional cell.", "The remaining notes are on the crystal's structure and ground state.", "r²SCAN+rVV10 puts Cu's and Ag's filled d levels too high, so such a compound's gap is typically 1 to 2 eV too narrow, and can close.", "With spin–orbit coupling a gap in r²SCAN+rVV10 is usually too narrow, so it needn't be nearer the real one than the gap without."], "caution": "Some of these results are doubtful; see the notes after them.", "values": {"electron_mass_mₑ": 0.51, "electron_masses_by_direction_mₑ": {"along b": 0.41, "along a": 0.49, "along c": 0.7}, "electron_density_of_states_mass_mₑ": 0.87, "effective_density_of_conduction_states_at_300_K_per_cm3": 2e+19, "conduction_bottom_at": "Γ", "distance_to_the_next_conduction_band_eV": 0.13, "hole_mass_mₑ": 2.8, "hole_masses_by_direction_mₑ": {"along c": 1.8, "along b": 3.0, "along a": 5.7}, "hole_density_of_states_mass_mₑ": 4.7, "effective_density_of_valence_states_at_300_K_per_cm3": 2.6e+20, "valence_top_at": "near k = (0, 0.2, 1)", "distance_to_the_next_valence_band_eV": 0.11}, "structure": {"cell": {"a": 8.383, "b": 8.813, "c": 11.844}, "sites": [["Na", "4c", 0.25, 0.25, 0.25], ["Ag", "4e", 0, 0.25, 0.6526], ["Pb", "4a", 0, 0, 0], ["Br", "8h", 0, 0.0207, 0.2532], ["Br", "8i", 0.2496, 0.25, -0.0004]], "relaxed_in": "r²SCAN+rVV10", "starting_structure": "a calculated one from the Alexandria database"}, "ground_state": {"method": "r²SCAN+rVV10", "program": "dft", "energy_above_hull_meV_per_atom": 42, "magnetic_order": "none"}, "notes_on_the_results": {"notes": ["HSE06 puts the valence top at zone-boundary point k = (0, 0, 1), so the holes' masses may differ from these."]}, "run_times": {"this_property": ["r²SCAN+rVV10 single point with band energies, 6 runs (14 atoms, 3×3×3 k-mesh): from 8 s (bands at 27 k-points) to 40 s (bands at 320 k-points) on 16 vCPUs (Intel Xeon), summing to 2.1 min.", "r²SCAN+rVV10 single point with band energies (14 atoms, 3×3×3 k-mesh, bands at 1 k-point): 15 s on 4 vCPUs (Intel Xeon).", "BoltzTraP2, band interpolation and Boltzmann transport (14 atoms, 7 bands, 566 irreducible k-points): 11 s on 4 vCPUs (AMD EPYC).", "Together these used 35 vCPU-minutes."]}}